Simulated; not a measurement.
{"formula": "Zr2Pd2GaSb", "space_group": "I-42d", "property": "piezoelectric response", "method": {"name": "r²SCAN, from the Berry phases and stresses of strained cells, the Born charges and the vibrations at Γ, at 0 K", "program": "dft", "known_error": "In our tests of r²SCAN on three crystals like wurtzite, d₃₃ was 2 to 20% from the measured one, and a soft crystal's coefficients, or those whose electrons' and atoms' parts largely cancel, can be much further off."}, "notes": ["The coefficients are the independent ones of one domain, in Voigt's notation, with x along a and y in the plane of a and b. e is for a held strain, and d for a free crystal. Both change sign in the inverted crystal.", "The values leave out spin–orbit coupling.", "The remaining notes are on the crystal's structure and ground state.", "In an intermetallic compound, boride, carbide or silicide of a transition metal, the gap in r²SCAN can be too wide as well as too narrow."], "values": {"largest_longitudinal_e_C_per_m2": 0.33, "largest_longitudinal_d_pC_per_N": 2.4, "largest_shear_d_pC_per_N": 4.5, "size_of_hydrostatic_d_pC_per_N": 0.0, "largest_longitudinal_g_mV_m_per_N": 12.0, "largest_thickness_coupling_k2_percent": 0.2, "largest_shear_thickness_coupling_k2_percent": 0.7, "largest_clamped_film_e31f_C_per_m2": 0.31, "largest_harvesting_figure_GPa": 0.48, "e_C_per_m2": {"e14": -0.31, "e36": -0.26}, "d_pC_per_N": {"d14": -4.5, "d36": -3.8}, "elastic_constants_GPa": {"C11": 192, "C12": 102, "C13": 100, "C33": 189, "C44": 68.5, "C66": 68.5}}, "structure": {"cell": {"a": 6.266, "c": 12.507}, "sites": [["Zr", "8c", 0, 0, 0.2441], ["Pd", "8d", 0.246, 0.25, 0.125], ["Ga", "4a", 0, 0, 0], ["Sb", "4b", 0, 0, 0.5]], "relaxed_in": "r²SCAN", "starting_structure": "a calculated one from the Open Quantum Materials Database"}, "ground_state": {"method": "r²SCAN", "program": "dft", "energy_above_hull_meV_per_atom": 0, "magnetic_order": "none"}, "notes_on_the_results": {"notes": ["The longitudinal e is largest in size along (x, y, z) = (0.58, 0.58, 0.58), at −0.33 C/m². Of that, +0.04 comes from the electrons with the atoms held, and −0.37 from the atoms' shifts.", "A plate's most nearly longitudinal thickness vibration has a coupling k² of up to 0.2%, with the plate's normal along (x, y, z) = (0.58, 0.58, 0.58). Along it, the static permittivity with the cell held is 22.9, and the stiffness against stretching is 222 GPa. A shear thickness vibration's k² is up to 0.7%, with the normal along the lattice's [110]. Its motion is along (x, y, z) = (0.00, 0.00, 1.00), with an e of 0.31 C/m² in size and a stiffness at zero field of 68.5 GPa. The static permittivity along that normal is 22.9.", "In a film that its substrate holds in the plane, the transverse coefficient e₃₁,f, which is the charge on its faces for a stretch in the plane, is up to 0.31 C/m² in size, with the film's normal along (x, y, z) = (0.52, 0.67, 0.53). With that normal, e₃₁,f is +0.31 C/m² for a stretch along (x, y, z) = (−0.64, −0.11, 0.76), against +0.24 for one across that. Of the +0.31, −0.03 comes from the electrons with the atoms held, and +0.34 from the atoms' shifts, to which the vibration at 195 cm⁻¹ (52% Zr, 32% Pd and 14% Ga, by kinetic energy) gives +0.20. The harvesting figure e₃₁,f²/ε is up to 0.48 GPa, with the normal along (x, y, z) = (0.52, 0.67, 0.53), where the film's relative permittivity is 23.0.", "In size, the largest longitudinal d is 2.4 pC/N, along (x, y, z) = (0.58, 0.58, 0.58). The largest voltage coefficient g of a plate with electrodes on its faces, which is d over the free crystal's permittivity, both along its normal, is 12.0 mV m/N, along (x, y, z) = (0.58, 0.58, 0.58). The largest shear coefficient of any cut is 4.5 pC/N in size, with the field along a, and the shear in the plane normal to the field. The crystal isn't polar, so an equal pressure on all sides gives no polarisation."]}, "run_times": {"this_property": ["r²SCAN DFPT Γ-point phonons, permittivity and Born charges with their ground state (12 atoms, 147 k-points, further k-points of its own for the field's response): 94 s on 16 vCPUs (Intel Xeon).", "r²SCAN single point with Berry-phase polarisation (12 atoms, 8×8×8 k-mesh): 45 s on 4 vCPUs (Intel Xeon).", "r²SCAN single point with Berry-phase polarisation, 4 runs (12 atoms, 8×8×8 k-mesh): 16 to 42 s each on 16 vCPUs, summing to 2.0 min.", "Together these used 61 vCPU-minutes."]}}